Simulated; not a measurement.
{"formula": "RbVO(P2O7)", "space_group": "P2_1/c", "property": "relaxed structure and formation energy", "method": {"name": "r²SCAN", "program": "dft", "known_error": "On oxides and halides in our tests, it missed measured formation enthalpies by 0.07 eV per atom and volumes by 1% on average. Its competing phases and elements may have used any of our builds. Put on one zero, their energies agreed within 0.13 meV per atom in nine of ten, but about one magnetic run in fifty ended in another state."}, "notes": ["DFT took every step of the relaxation. No distortion of lower symmetry was looked for, except any that an order of spins or orbitals brings, so the crystal may be unstable against one.", "The hull is built from a list of measured and predicted phases of these elements, in the same method. Most of those were relaxed by a learned potential and then loosely by DFT, which in a few left the potential's cell as it was.", "In our tests the cohesive energies of 22 transition metals missed by 0.4 eV per atom on average, and a compound carries its elements' errors in proportion.", "A label such as P1 counts that element's sites, in the structure's order.", "The formation energy is relative to bcc Rb, bcc V, black P (measured enthalpies usually start from red P or else from white P, which lies higher) and O₂ molecules.", "In our tests on thirteen oxides of pentavalent V, the gap in r²SCAN was from 13% narrower than the measured one to 30% wider, and more often wider."], "caution": "Some of these results are doubtful; see the notes after them.", "structure": {"cell": {"a": 4.694, "b": 9.078, "c": 16.617, "beta": 91.62}, "sites": [["Rb", "4e", 0.1487, 0.1654, 0.4187], ["V", "4e", 0.1033, 0.0851, 0.1656], ["P", "4e", 0.3515, 0.0879, 0.7416], ["P", "4e", 0.4077, 0.7043, 0.9002], ["O", "4e", 0.0356, 0.0229, 0.8981], ["O", "4e", 0.0958, -0.0185, 0.7415], ["O", "4e", 0.1615, 0.739, 0.3459], ["O", "4e", 0.2846, 0.253, 0.2554], ["O", "4e", 0.3501, 0.1825, 0.0922], ["O", "4e", 0.3201, 0.6427, 0.9781], ["O", "4e", 0.4141, 0.5335, 0.7003], ["O", "4e", 0.4647, 0.0686, 0.6516]], "relaxed_in": "r²SCAN", "before_relaxation": {"source": "a measured one from the Crystallography Open Database", "space_group": "P2_1/c", "cell": {"a": 4.682, "b": 9.003, "c": 16.333, "beta": 94.17}, "sites": [["Rb", "4e", 0.0959, 0.141, 0.4114], ["V", "4e", 0.0924, 0.0688, 0.1613], ["P", "4e", 0.3598, 0.1116, 0.7442], ["P", "4e", 0.426, 0.7183, 0.9043], ["O", "4e", 0.0582, 0.0349, 0.9073], ["O", "4e", 0.1086, 0.0034, 0.7471], ["O", "4e", 0.1653, 0.7268, 0.3502], ["O", "4e", 0.2901, 0.2274, 0.2544], ["O", "4e", 0.3397, 0.1637, 0.0877], ["O", "4e", 0.3564, 0.651, 0.983], ["O", "4e", 0.3938, 0.5646, 0.6953], ["O", "4e", 0.4536, 0.0862, 0.652]]}}, "values": {"formation_energy_eV_per_atom": -2.453, "energy_above_hull_meV_per_atom": 0, "cohesive_energy_eV_per_atom": 5.36, "band_gap_eV": 2.2, "gap_is_direct": true, "least_direct_gap_eV": 2.2, "density_g_per_cm3": 3.06, "volume_Å3_per_atom": 14.75, "magnetic_order": "none", "dimensions_of_bonding": 3, "is_polar": false, "nearest_neighbours_Å": {"P–O": 1.48, "V–O": 1.57, "Rb–O": 2.83}, "neighbours": {"Rb": "8 O at 2.83 to 3.31 Å [1 more O at 3.74 Å]", "V": "6 O (1 at 1.57, 4 at 1.88 to 1.92 and 1 at 2.28 Å) [VO₆ octahedron, uneven bonds, angles 79 to 99°]", "P1 and P2": "4 O at 1.48 to 1.63 Å", "O1": "1 V at 1.57 Å and 1 Rb at 2.90 Å", "O2 and O5": "1 P at 1.53 to 1.54 Å, 1 V at 1.92 Å (P–O–V 126 to 136°) and 1 Rb at 3.16 to 3.31 Å", "O3 and O7": "1 P at 1.52 to 1.54 Å and 1 V at 1.88 to 1.89 Å (P–O–V 143 to 156°)", "O4": "1 P at 1.50 Å, 1 V at 2.28 Å (P–O–V 128°) and 1 Rb at 2.92 Å", "O6": "1 P at 1.48 Å and 3 Rb (1 at 2.83, 1 at 2.99 and 1 at 3.07 Å)", "O8": "2 P at 1.61 and 1.63 Å (123° apart) and 1 Rb at 3.05 Å"}, "shortest_distances_of_other_pairs_Å": {"Rb–P": 3.59}, "lowest_mixture_of_other_formulas": [{"formula": "VO(PO4)", "space_group": "P4/n", "share_of_atoms": 0.583, "formation_energy_eV_per_atom": -2.433, "structure_is_from": "the Materials Project"}, {"formula": "RbPO3", "space_group": "P2_1/c", "share_of_atoms": 0.417, "formation_energy_eV_per_atom": -2.446, "structure_is_from": "the Materials Project"}], "energy_above_that_mixture_meV_per_atom": -15}, "measured": ["Measured at an unlisted temperature: a = 4.682 Å, b = 9.003 Å, c = 16.333 Å and β = 94.17° (Kristallografiya 45, 987, 2000; COD 1526090). The relaxed volume is 3.1% larger. In the measured cell, the relaxed fractional coordinates put the farthest atom 0.34 Å from its measured place.", "Measured: volume 14.31 Å³/atom (diffraction)."], "notes_on_the_results": {"notes": ["Through its 6 O, V shares corners with 5 P. Through its 4 O, P1 shares corners with 3 V and 1 P (P–O–P 123°). Through its 4 O, P2 shares corners with 2 V and 1 P (P–O–P 123°). That count leaves out Rb.", "Started from a learned potential's guess instead, DFT ends with 48 of the 48 atoms over 0.15 Å from the places that are given, by up to 0.89 Å for Rb, in a cell that is strained by up to 11%. That is 89 meV lower for all 48 atoms together, though on another k-mesh.", "Learned potentials relaxed some other structures of this formula and put them higher, and DFT didn't calculate them, so one may still be lower. Of those with another symmetry than this one, the nearest is in space group P-1, and is estimated to lie about 60 meV per atom higher.", "The relaxed crystal is itself among the listed phases, one from the Materials Project, and the Materials Project or the COD lists a sample in its space group.", "No moments survive from a start with parallel spins.", "The band gap is direct, at Γ. The conduction bands are as low at the zone-boundary point k = (0, 0.5, 0), to within 0.01 eV. Here k is in the reciprocal axes of the conventional cell."]}, "run_times": {"relaxation_and_ground_state": ["The learned potential PET-OMat, first guess at the structure, which DFT may not use (48 atoms): 14 s on 4 vCPUs (Intel Xeon).", "r²SCAN single point, 4 runs (48 atoms): from 21 s (16 k-points, spin-polarised) to 23 s (56 k-points) on 16 vCPUs (AMD EPYC), summing to 89 s.", "r²SCAN relaxation, 3 runs (48 atoms): from 12 s (16 k-points, 2 steps) to 37 s (16 k-points, 11 steps) on 16 vCPUs (AMD EPYC), summing to 72 s.", "r²SCAN single point with band energies, 2 runs (48 atoms, 16 k-points): 19 s (bands at 10 k-points) and 23 s (bands at 38 k-points) on 16 vCPUs (AMD EPYC).", "Together these used 55 vCPU-minutes."]}}